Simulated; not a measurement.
{"formula": "Ba2Zn3As2O2", "space_group": "I4/mmm", "property": "surface energy and band edges", "of": {"face": "(1 0 1)", "termination": "half a plane of ZnO, with As at 0.71 Å beneath it as cut"}, "method": {"name": "r²SCAN on a slab, with HSE06 for the band edges that are marked so", "program": "dft", "known_error": "In our tests on ten faces, ionisation energies were on average 0.4 eV off in HSE06 and 0.8 in r²SCAN, and up to 1.1 and 1.7 too low (MgO), and seven faces' affinities 0.3 and 0.4 eV off on average, and up to 0.9 and 1.2; the surface energy is untested."}, "notes": ["The cut leaves half of one plane on each side, and a face that ends in a whole plane can have very different values.", "The cut breaks 9.4 Ba–As (3.41 Å), 4.7 Ba–O (2.73 Å), 4.7 Zn–As (2.56 Å) and 2.4 Zn–O (2.08 Å) bonds per nm², besides 4.7 Zn–Zn (2.95 Å) contacts, for the two new faces together.", "The slab is bare and stoichiometric. A learned potential (PET-OMat) chose its cut and starting positions, from which r²SCAN relaxed it, with its middle held. A reconstruction may have been missed.", "The remaining notes are on the crystal's structure and ground state.", "The gap of an oxide of Zn, Cd, In or tetravalent Sn in r²SCAN is often half the real one."], "structure": {"cell": {"a": 4.168, "c": 19.912}, "sites": [["Ba", "4e", 0, 0, 0.4113], ["Zn", "2a", 0, 0, 0], ["Zn", "4d", 0, 0.5, 0.25], ["As", "4e", 0, 0, 0.1752], ["O", "4c", 0, 0.5, 0]], "relaxed_in": "r²SCAN", "starting_structure": "a calculated one from the Materials Project", "slab": {"atoms": 90, "thickness_A": 20.4, "surface_cell": {"a": 4.17, "b": 20.34, "gamma": 90.0}}}, "values": {"surface_energy_J_per_m2": 0.78, "ionisation_energy_eV": 4.1, "electron_affinity_eV": 3.45, "ionisation_energy_hse06_eV": 4.28, "electron_affinity_hse06_eV": 3.21, "gap_at_face_eV": 0.65, "tensile_surface_stress_averaged_over_directions_N_per_m": 0.9, "outer_atoms_move_out_from_slab_middle_A": {"Zn": -0.31, "O": -0.22}}, "ground_state": {"method": "r²SCAN", "program": "dft", "energy_above_hull_meV_per_atom": 6, "magnetic_order": "none"}, "notes_on_the_results": {"notes": ["Another cut of this face gives 0.77 J/m², as the mean of its two sides."]}, "run_times": {"this_property": ["The learned potential PET-OMat, first guess at the structure, which DFT may not use (9 atoms): 11 s on 4 vCPUs (AMD EPYC).", "The learned potential PET-OMat, screening and relaxations of candidate slabs, 3 runs (at most 128 atoms): from 91 s (1 face) to 7.0 min (13 faces) on 16 vCPUs (AMD EPYC), summing to 10 min.", "r²SCAN relaxation in a fixed cell, 2 runs (6 k-points, cell with vacuum): 57 s (54 atoms, 6 steps) and 79 s (72 atoms, 7 steps) on 16 vCPUs (AMD EPYC).", "r²SCAN single point, 4 runs: from 22 s (18 atoms, 96 k-points) to 4.8 min (72 atoms, 8 k-points, cell with vacuum) on 4 vCPUs, summing to 9.3 min.", "r²SCAN relaxation in a fixed cell, 8 runs (cell with vacuum): from 34 s (27 atoms, 12 k-points, 6 steps) to 2.5 min (108 atoms, 6 k-points, 7 steps) on 16 vCPUs (AMD EPYC), summing to 11 min.", "r²SCAN single point, 14 runs (cell with vacuum): from 20 s (54 atoms, 4 k-points) to 2.3 min (45 atoms, 65 k-points) on 16 vCPUs (AMD EPYC), summing to 14 min.", "r²SCAN single point, 6 runs: from 23 s (9 atoms, 189 k-points) to 1.7 min (9 atoms, 1,235 k-points) on 4 vCPUs (AMD EPYC), summing to 4.3 min.", "r²SCAN single point with band energies, 5 runs (cell with vacuum): from 1.7 min (45 atoms, 21 k-points, bands at 24 k-points) to 4.9 min (108 atoms, 8 k-points, bands at 17 k-points) on 16 vCPUs (AMD EPYC), summing to 14 min.", "r²SCAN single point with band energies (9 atoms, 147 k-points, bands at 1 k-point): 9 s on 4 vCPUs (AMD EPYC).", "HSE06 single point with band energies (9 atoms, 147 k-points, bands at 2 k-points): 21 s on 16 vCPUs (AMD EPYC).", "HSE06 single point, 5 runs (cell with vacuum): from 84 s (27 atoms, 8 k-points) to 4.7 min (72 atoms, 4 k-points) on 16 vCPUs (AMD EPYC), summing to 14 min.", "Together these used 18 vCPU-hours.", "These runs were for 5 cuts of its faces together."]}}